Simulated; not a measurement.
{"formula": "Sr2Ag3Sn4Ge", "space_group": "P-4m2", "property": "Bader charges", "method": {"name": "r²SCAN, with Bader's analysis of the density", "program": "our DFT code", "known_error": "In our tests on over 100 crystals, our DFT code's and VASP's mean charges of an element differed by 0.01 e in the median, and by about 0.3 e at most, in perchlorates, where our DFT code's match a calculation with all the electrons."}, "notes": ["Sites are numbered by element in the order of the structure's list, and are given only where an element's atoms differ by 0.05 e or more.", "A Bader charge is not an oxidation state: in a salt it's usually smaller, and in an alloy it also counts how the atoms share the space.", "Our own script averages the atoms' charges, and gives any maximum of the density on a bond between two like atoms of a non-metal or metalloid to those atoms.", "Electrons between the atoms, as in an electride, count as an atom's unless the density has a maximum there.", "The values leave out spin–orbit coupling."], "values": {"mean_charges_e": {"Sr": 1.43, "Ag": -0.57, "Sn": -0.18, "Ge": -0.42}, "charges_of_unlike_sites_e": {"Ag1": -0.46, "Ag2": -0.63, "Sn1": -0.14, "Sn2": -0.13, "Sn3": -0.23}, "mean_basin_volumes_Å3": {"Sr": 21.2, "Ag": 25.1, "Sn": 28.7, "Ge": 25.1}}, "structure": {"cell": {"a": 4.681, "c": 11.756}, "sites": [["Sr", "2g", 0, 0.5, 0.247], ["Ag", "1a", 0, 0, 0], ["Ag", "2g", 0, 0.5, 0.6394], ["Sn", "1c", 0.5, 0.5, 0.5], ["Sn", "1d", 0, 0, 0.5], ["Sn", "2g", 0, 0.5, 0.8684], ["Ge", "1b", 0.5, 0.5, 0]], "relaxed_in": "r²SCAN", "starting_structure": "a calculated one from the Alexandria database"}, "ground_state": {"method": "r²SCAN", "program": "our DFT code", "energy_above_hull_meV_per_atom": 49, "magnetic_order": "none"}, "run_times": {"this_property": ["Our DFT code, r²SCAN single point with Bader charges (10 atoms, 384 k-points): 36 s on 4 vCPUs (AMD EPYC)."]}}